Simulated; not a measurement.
{"formula": "C29H35NO6", "space_group": "P1", "property": "effective masses", "method": {"name": "r²SCAN+rVV10 without spin–orbit coupling or phonons, as the bare bands' conductivity masses, averaged over each edge's carriers at 300 K", "program": "The DFT code and BoltzTraP2 26.3.1"}, "notes": ["A carrier's mass is the harmonic mean over directions.", "The distance to the next band is the least at one k-point, among the states within 0.1 eV of the edge.", "A density-of-states mass gives the effective density of states at 300 K, and can lie under the conductivity mass where a band isn't parabolic.", "Values are capped at 50 mₑ. A heavier mass is only rough, and the interpolation's noise can make it far too light.", "Coordinates of k are in the reciprocal axes of the conventional cell.", "The remaining notes are on the crystal's structure and ground state.", "In a crystal of molecules, the gap in r²SCAN+rVV10 was typically 35 to 45% narrower than by G₀W₀ in our tests."], "caution": "Some of these results are doubtful; see the notes after them.", "structure": {"cell": {"a": 5.687, "b": 9.931, "c": 12.221, "alpha": 113.1, "beta": 91.66, "gamma": 96.35}, "sites": [["C", "1a", 0, 0, 0], ["C", "1a", -0.0029, 0.6361, 0.7239], ["C", "1a", 0.02, 0.5878, 0.0583], ["C", "1a", 0.0446, 0.3642, 0.5446], ["C", "1a", 0.1144, 0.76, 0.4152], ["C", "1a", 0.2003, 0.619, 0.6614], ["C", "1a", 0.2234, 0.4825, 0.572], ["C", "1a", 0.2769, 0.5593, 0.059], ["C", "1a", 0.3053, 0.4348, 0.0989], ["C", "1a", 0.3107, 0.0906, 0.7717], ["C", "1a", 0.3605, 0.1393, 0.6816], ["C", "1a", 0.3778, 0.5296, 0.9391], ["C", "1a", 0.3942, 0.1472, 0.2647], ["C", "1a", 0.4519, 0.8168, 0.1484], ["C", "1a", 0.4813, 0.1182, 0.8646], ["C", "1a", 0.5488, 0.1735, 0.4701], ["C", "1a", 0.5846, 0.2138, 0.681], ["C", "1a", 0.5886, 0.2023, 0.3632], ["C", "1a", 0.6144, 0.0717, 0.2454], ["C", "1a", 0.6513, 0.254, 0.5809], ["C", "1a", 0.7007, 0.1972, 0.8675], ["C", "1a", 0.7434, 0.5935, 0.4031], ["C", "1a", 0.752, 0.2438, 0.7767], ["C", "1a", 0.7699, 0.9048, 0.3205], ["C", "1a", 0.7717, 0.1034, 0.1611], ["C", "1a", 0.7889, 0.8583, 0.5489], ["C", "1a", 0.8196, 0.5177, 0.6977], ["C", "1a", 0.8489, 0.751, 0.4281], ["C", "1a", 0.8403, 0.3803, 0.607], ["H", "1a", -0.0003, 0.6814, 0.035], ["H", "1a", 0.0637, 0.2573, 0.4757], ["H", "1a", 0.1057, 0.1081, 0.0294], ["H", "1a", 0.1134, 0.9137, 0.9739], ["H", "1a", 0.1536, 0.6982, 0.3235], ["H", "1a", 0.1993, 0.8732, 0.4438], ["H", "1a", 0.1358, 0.0334, 0.7701], ["H", "1a", 0.1907, 0.7102, 0.471], ["H", "1a", 0.2029, 0.3333, 0.0354], ["H", "1a", 0.2389, 0.4587, 0.1866], ["H", "1a", 0.2239, 0.121, 0.6116], ["H", "1a", 0.2361, 0.0845, 0.2766], ["H", "1a", 0.3011, 0.4197, 0.8757], ["H", "1a", 0.3402, 0.7113, 0.6831], ["H", "1a", 0.3823, 0.4672, 0.5241], ["H", "1a", 0.3386, 0.6104, 0.9039], ["H", "1a", 0.3721, 0.2131, 0.2136], ["H", "1a", 0.444, 0.0811, 0.9355], ["H", "1a", 0.4176, 0.0792, 0.4572], ["H", "1a", 0.4909, 0.4171, 0.1025], ["H", "1a", 0.5693, 0.5301, 0.9472], ["H", "1a", 0.5503, 0.5849, 0.4022], ["H", "1a", 0.5972, 0.8492, 0.5556], ["H", "1a", 0.6627, 0.531, 0.7474], ["H", "1a", 0.7035, 0.3016, 0.3733], ["H", "1a", 0.7902, 0.5167, 0.3169], ["H", "1a", 0.812, 0.5622, 0.4729], ["H", "1a", 0.8305, 0.2228, 0.9419], ["H", "1a", 0.8707, 0.8316, 0.6185], ["H", "1a", 0.8547, 0.9719, 0.5639], ["H", "1a", 0.8702, 0.9863, 0.9277], ["H", "1a", 0.9254, 0.3025, 0.7785], ["H", "1a", 0.9153, 0.4894, 0.9916], ["H", "1a", 0.9488, 0.6071, 0.1444], ["H", "1a", 0.9774, 0.7417, 0.794], ["O", "1a", 0.3683, 0.8478, 0.0704], ["O", "1a", 0.4227, 0.6867, 0.1549], ["O", "1a", 0.7164, 0.7809, 0.3352], ["O", "1a", 0.7955, 0.2201, 0.1497], ["O", "1a", 0.8767, 0.9865, 0.0968], ["O", "1a", 0.9415, 0.9971, 0.3661], ["N", "1a", 0.5965, 0.9261, 0.2454]], "relaxed_in": "r²SCAN+rVV10", "starting_structure": "a measured one from the Crystallography Open Database"}, "values": {"electron_mass_mₑ": 18, "electron_masses_by_direction_mₑ": {"at 12° from c": 13, "at 13° from the normal to the bc plane": 17, "at 23° from the normal to the ac plane": 38}, "electron_density_of_states_mass_mₑ": 9.9, "effective_density_of_conduction_states_at_300_K_per_cm3": 7.8e+20, "conduction_bottom_at": "near k = (−0.44, 0.24, 0.42)", "distance_to_the_next_conduction_band_eV": 0.5, "hole_mass_mₑ": "over 50", "hole_masses_by_direction_mₑ": {"at 9° from c": 37, "at 10° from a": "over 50", "normal to the ac plane": "over 50"}, "hole_density_of_states_mass_mₑ": 16, "effective_density_of_valence_states_at_300_K_per_cm3": 1.7e+21, "valence_top_at": "zone-boundary point k = (0, 0, 0.5)", "distance_to_the_next_valence_band_eV": 0.91}, "ground_state": {"method": "r²SCAN+rVV10", "program": "dft", "energy_above_hull_meV_per_atom": 164, "magnetic_order": "none"}, "notes_on_the_results": {"notes": ["Holes, whose edge lies at the zone-boundary point k = (0, 0, 0.5): 36.9 mₑ at 9° from c, 98 at 10° from a and 1400 normal to the ac plane, with a harmonic mean of 79. Their density-of-states mass, with all bands and valleys, is 16.5 mₑ. At the edge's own wavevector, the next band lies 1.07 eV lower. Among the states within 0.1 eV of the edge, that vertical distance falls to about 0.91 eV.", "HSE06 puts the conduction bottom at zone-boundary point k = (0.5, −0.5, 0.5), so the electrons' masses may differ from these.", "The remaining notes are on the crystal's structure and ground state.", "Its volume ends 6% smaller than in the measured structure from which it began. The calculation leaves out thermal and zero-point expansion."], "on_the_method": {"known_error": "We have no test on crystals of molecules or on bands as narrow as its electrons' and holes', whose masses depend strongly on the functional, and whose real carriers often hop as small polarons."}}, "run_times": {"this_property": ["r²SCAN+rVV10 single point with band energies, 5 runs (71 atoms, 24 k-points): from 15 s (bands at 2 k-points) to 94 s (bands at 107 k-points) on 16 vCPUs, summing to 5.3 min.", "BoltzTraP2, band interpolation and Boltzmann transport (71 atoms, 2 bands, 117 irreducible k-points): 2 s on 4 vCPUs (AMD EPYC).", "Together these used 84 vCPU-minutes."]}}